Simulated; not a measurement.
{"material": "amorphous SiO₂/largely crystalline HfO₂ with an oxide layer of 75% Ca and 25% Sc", "family": "dipole layers between amorphous silica and largely crystalline hafnia", "design": {"dopant": "Ca", "codopant": "Sc", "share": 25}, "added_cations_1e14_per_cm2": {"Ca": 5.44, "Sc": 1.81}, "method": "Learned potentials made this structure. NEP89 quenched the two films, and PET-MAD relaxed them, and then, with every mass set to 25 u, melted the middle of the stack at 5000 K, held it at 3200 K for 4.5 ps, cooled it to 1400 K in 9 ps and then to 100 K, and relaxed it. r²SCAN at 500 eV (PAW, Γ point, dipole correction) then relaxed it for up to 12 steps, towards 0.12 eV/Å. Atoms tagged 0 stayed where the potentials put them, and those tagged 2 moved as one body. The undoped stacks' and crystalline oxides' values were calculated beforehand in the DFT code, with the same PAW files. A threshold shift is the vacuum step of a blank, which is the same stack with a layer of HfO₂, less this stack's.", "check_against_measurements": "This method missed its check: for six elements, differences between mean shifts were 0.32 V off, where 0.25 was allowed and predicting no change gives 0.44. That supports a large change's direction, and not its size. The other quantities are unchecked. No measured shift was compared for Ca. Measured with Sc alone, in other stacks: −0.05 V for a whole film of its oxide, with fixed charge taken out (Adachi et al., ECS Transactions 11(4), 157, 2007).", "limits": "There is no silicon channel, gate metal or fixed charge, and the layer was put at the interface by hand. The potentials have no explicit long-range electrostatics. PET-MAD's energies favour large dipoles more than r²SCAN's do, so it probably exaggerates differences between layers. The slab's free faces can set its gap. The melt's height is fixed by an assumed volume for each oxide, which the added thickness mostly repeats.", "note": "This is one small glass. Its step scatters from glass to glass by 0.6 to 1.2 V, depending on the layer, so only the mean of many is a prediction. A state's shares are as the DFT code divides it among the atoms, and another division would give other shares.", "zero_of_the_shifts": "The blank only adds HfO₂ to HfO₂, which should shift nothing, yet its vacuum step lies 0.26 ± 0.05 V from that of the stack with no layer, for an unknown cause. So the zero of these shifts is unsure by about that much, and those from the blank were mostly more negative than the measured ones.", "threshold_shift_of_all_cells_V": {"mean": -0.64, "standard_error": 0.078, "cells": 128, "mean_from_the_stack_with_no_layer": -0.376}, "r2SCAN": {"vacuum_step_hafnia_less_silica_eV": -0.695, "slab_gap_eV": 3.718, "highest_filled_state_shares": {"Si": 0.0, "O": 0.94, "Hf": 0.04, "Sc": 0.0, "Ca": 0.01}, "lowest_empty_state_shares": {"Si": 0.03, "O": 0.5, "Hf": 0.38, "Sc": 0.01, "Ca": 0.08}, "threshold_shift_V": -1.17, "largest_force_left_eV_per_angstrom": 0.118, "dopants": {"Ca": {"effective_coordination_number": 4.29, "oxygen_bond_angstrom": 2.31, "share_of_its_oxygens_on_Si": 0.68, "share_of_its_oxygens_on_Hf": 0.32}, "Sc": {"effective_coordination_number": 3.99, "oxygen_bond_angstrom": 1.977, "share_of_its_oxygens_on_Si": 0.38, "share_of_its_oxygens_on_Hf": 0.5}}, "Si_O_Si_bridges": 44, "oxygens_on_one_Si": 9, "O_O_bonds": 0}, "structure_from_the_learned_potentials": {"cell_angstrom": [10.5, 10.5, 29.0], "elements": "Si O O O O Si O Si O O O O O O O O Si O O O O Si Si O Si Si Si Si O O O O O O O O O Si O O O Si Si O O O Si O Si Si Si Si O O Si O O O O O O O Si Si O O Si Si O Si O O O O O O O Hf O O O O O O Hf Hf Hf Hf Hf Hf Hf O O Hf Hf Hf Hf Hf Hf Hf Hf Hf Hf O O O O O Hf O O O Hf O O Hf O O O O O O O O O O O O O Hf O O Hf O O O O O Hf O O O O O Sc Ca Ca O Ca Ca O O O O O Ca O Ca O O Sc", "tags": "00000110011001011111111110001000100000011011111001110100100101001111111022111212111212111222212111111221221221112122111222122212221122221112211211111111111111111", "positions_angstrom": [[9.438, 1.567, 7.512], [3.667, 6.087, 7.672], [10.252, 8.343, 5.892], [7.912, 2.169, 7.665], [0.241, 3.894, 8.794], [5.396, 8.638, 13.556], [2.329, 4.298, 12.959], [0.986, 3.529, 7.42], [6.335, 0.138, 7.427], [6.936, 5.859, 11.678], [5.232, 2.063, 15.992], [3.45, 8.221, 9.195], [4.907, 9.695, 5.535], [0.015, 1.32, 13.995], [9.073, 8.654, 8.391], [0.288, 9.28, 12.928], [1.597, 5.706, 12.304], [5.984, 0.862, 11.709], [0.956, 5.293, 10.889], [6.778, 2.024, 13.933], [6.85, 4.174, 15.467], [6.377, 7.16, 10.906], [6.928, 0.697, 13.009], [2.785, 6.78, 12.335], [10.181, 4.994, 9.856], [6.342, 1.71, 7.782], [2.511, 9.424, 8.605], [1.383, 8.343, 6.095], [3.87, 9.15, 13.755], [2.467, 2.821, 7.543], [5.47, 8.047, 7.475], [5.261, 2.635, 6.966], [8.436, 4.499, 13.211], [9.355, 0.16, 6.732], [1.267, 4.969, 6.746], [10.402, 2.577, 6.656], [9.43, 6.233, 9.132], [3.481, 10.419, 5.947], [10.253, 1.352, 8.906], [1.802, 10.227, 9.813], [5.349, 6.635, 9.742], [2.72, 5.62, 6.425], [3.638, 3.205, 12.87], [6.838, 3.282, 11.375], [5.808, 1.924, 9.327], [5.58, 8.12, 12.0], [9.953, 7.782, 12.856], [7.583, 8.795, 6.147], [6.082, 9.27, 6.612], [5.712, 2.272, 10.889], [5.868, 3.073, 14.916], [9.158, 7.872, 9.836], [2.229, 6.995, 5.662], [0.291, 1.006, 11.464], [9.071, 9.065, 6.803], [2.196, 9.582, 5.377], [8.698, 7.945, 13.784], [1.453, 8.596, 7.701], [3.56, 4.339, 5.759], [7.552, 7.996, 10.241], [3.37, 10.364, 7.587], [9.87, 9.434, 10.353], [4.518, 7.212, 8.484], [3.714, 2.834, 6.446], [6.379, 9.937, 13.922], [9.032, 4.237, 10.687], [10.133, 0.338, 12.8], [7.855, 4.489, 11.748], [4.274, 2.91, 11.398], [0.191, 0.25, 10.028], [4.749, 3.843, 13.915], [3.457, 1.497, 5.516], [0.292, 9.701, 21.597], [3.796, 1.928, 21.805], [7.314, 2.978, 18.074], [0.4, 0.718, 17.975], [2.099, 1.9, 16.166], [7.294, 0.455, 23.186], [2.073, 0.569, 19.768], [7.29, 9.701, 21.598], [5.836, 5.732, 19.344], [5.525, 3.257, 19.96], [2.022, 3.312, 19.926], [5.542, 6.862, 23.616], [7.338, 4.327, 19.557], [3.794, 0.454, 23.184], [9.195, 1.906, 18.048], [7.206, 9.844, 19.412], [2.104, 7.208, 18.098], [2.043, 8.292, 22.081], [9.043, 3.046, 22.101], [9.041, 4.42, 23.57], [2.044, 1.605, 23.621], [9.198, 7.259, 18.153], [5.543, 8.292, 22.081], [0.313, 9.885, 19.466], [2.05, 1.98, 18.2], [5.491, 1.888, 18.16], [5.418, 7.354, 18.267], [3.832, 4.64, 19.426], [3.732, 9.945, 19.481], [7.292, 5.712, 23.196], [3.792, 5.712, 23.195], [5.504, 8.469, 19.913], [9.042, 6.861, 23.616], [5.541, 9.666, 23.548], [6.745, 0.252, 17.658], [2.041, 4.42, 23.57], [5.544, 3.044, 22.102], [8.791, 1.31, 16.252], [8.962, 6.752, 16.228], [0.316, 8.496, 17.965], [0.292, 5.711, 23.194], [0.383, 5.949, 17.83], [3.791, 4.452, 21.616], [0.294, 0.455, 23.184], [8.892, 0.479, 19.466], [3.758, 0.696, 17.842], [7.269, 8.18, 17.855], [0.292, 4.453, 21.615], [5.542, 4.42, 23.57], [7.293, 4.454, 21.615], [2.059, 8.524, 19.877], [0.293, 1.93, 21.806], [9.046, 9.664, 23.549], [2.042, 6.861, 23.614], [5.503, 0.546, 19.78], [3.793, 7.176, 21.799], [0.292, 7.175, 21.798], [9.043, 8.291, 22.081], [3.81, 8.566, 17.906], [9.113, 3.255, 19.992], [2.045, 3.044, 22.101], [9.044, 1.604, 23.623], [7.292, 7.175, 21.798], [7.295, 1.93, 21.807], [0.283, 3.242, 17.985], [3.88, 6.05, 17.833], [0.332, 4.601, 19.455], [5.546, 1.604, 23.623], [2.044, 9.667, 23.55], [8.857, 5.688, 19.327], [9.01, 8.509, 19.898], [3.788, 9.7, 21.596], [0.259, 5.999, 15.7], [2.642, 8.942, 11.897], [3.56, 6.585, 14.581], [8.486, 0.374, 12.737], [7.873, 9.831, 15.916], [7.519, 6.143, 14.513], [0.252, 4.151, 15.14], [1.976, 6.976, 16.016], [3.054, 1.88, 13.549], [3.807, 3.235, 18.057], [9.761, 7.302, 11.334], [3.666, 0.498, 15.478], [0.49, 6.485, 13.368], [8.819, 2.976, 14.77], [5.661, 7.469, 14.634], [2.093, 5.794, 19.613], [1.383, 2.639, 14.585]]}, "structure_after_r2SCAN": {"cell_angstrom": [10.5, 10.5, 29.0], "elements": "Si O O O O Si O Si O O O O O O O O Si O O O O Si Si O Si Si Si Si O O O O O O O O O Si O O O Si Si O O O Si O Si Si Si Si O O Si O O O O O O O Si Si O O Si Si O Si O O O O O O O Hf O O O O O O Hf Hf Hf Hf Hf Hf Hf O O Hf Hf Hf Hf Hf Hf Hf Hf Hf Hf O O O O O Hf O O O Hf O O Hf O O O O O O O O O O O O O Hf O O Hf O O O O O Hf O O O O O Sc Ca Ca O Ca Ca O O O O O Ca O Ca O O Sc", "tags": "00000110011001011111111110001000100000011011111001110100100101001111111022111212111212111222212111111221221221112122111222122212221122221112211211111111111111111", "positions_angstrom": [[9.438, 1.567, 7.512], [3.667, 6.087, 7.672], [10.252, 8.343, 5.892], [7.912, 2.169, 7.665], [0.241, 3.894, 8.794], [5.314, 8.376, 13.48], [2.321, 4.123, 12.884], [0.986, 3.529, 7.42], [6.335, 0.138, 7.427], [6.946, 5.732, 11.663], [5.215, 1.562, 15.898], [3.45, 8.221, 9.195], [4.907, 9.695, 5.535], [-0.182, 1.031, 13.971], [9.073, 8.654, 8.391], [0.248, 9.076, 12.902], [1.593, 5.533, 12.276], [5.928, 0.691, 11.654], [0.928, 5.246, 10.851], [6.758, 1.772, 13.869], [6.672, 3.866, 15.479], [6.383, 7.023, 10.857], [6.869, 0.439, 12.949], [2.791, 6.583, 12.336], [10.144, 4.967, 9.848], [6.342, 1.71, 7.782], [2.511, 9.424, 8.605], [1.383, 8.343, 6.095], [3.822, 8.953, 13.646], [2.467, 2.821, 7.543], [5.47, 8.047, 7.475], [5.261, 2.635, 6.966], [8.383, 4.224, 13.213], [9.355, 0.16, 6.732], [1.267, 4.969, 6.746], [10.402, 2.577, 6.656], [9.43, 6.233, 9.132], [3.481, 10.419, 5.947], [10.253, 1.352, 8.906], [1.812, 10.242, 9.799], [5.35, 6.54, 9.686], [2.72, 5.62, 6.425], [3.52, 2.935, 12.815], [6.797, 3.144, 11.353], [5.786, 1.852, 9.31], [5.53, 7.941, 11.92], [9.92, 7.581, 12.897], [7.583, 8.795, 6.147], [6.082, 9.27, 6.612], [5.676, 2.126, 10.881], [5.775, 2.692, 14.906], [9.14, 7.822, 9.832], [2.229, 6.995, 5.662], [0.205, 0.89, 11.467], [9.071, 9.065, 6.803], [2.196, 9.582, 5.377], [8.735, 7.727, 13.931], [1.453, 8.596, 7.701], [3.56, 4.339, 5.759], [7.525, 7.923, 10.209], [3.37, 10.364, 7.587], [9.978, 9.306, 10.329], [4.518, 7.212, 8.484], [3.714, 2.834, 6.446], [6.321, 9.664, 13.843], [8.992, 4.182, 10.645], [10.028, 0.097, 12.728], [7.829, 4.326, 11.738], [4.225, 2.732, 11.364], [0.189, 0.201, 10.004], [4.608, 3.476, 13.95], [3.457, 1.497, 5.516], [0.256, 8.804, 21.472], [3.76, 1.03, 21.68], [7.272, 2.211, 17.932], [0.341, -0.098, 17.866], [2.027, 1.17, 16.075], [7.259, -0.443, 23.06], [2.049, -0.3, 19.633], [7.255, 8.803, 21.473], [5.787, 4.875, 19.272], [5.508, 2.38, 19.836], [1.956, 2.442, 19.809], [5.507, 5.964, 23.491], [7.309, 3.504, 19.447], [3.758, -0.444, 23.059], [9.151, 1.098, 17.968], [7.18, 8.99, 19.284], [2.101, 6.382, 18.011], [2.007, 7.395, 21.956], [9.008, 2.148, 21.976], [9.006, 3.522, 23.445], [2.008, 0.707, 23.496], [9.174, 6.443, 18.05], [5.507, 7.394, 21.956], [0.276, 9.041, 19.344], [2.007, 1.143, 18.106], [5.479, 1.091, 18.073], [5.4, 6.496, 18.179], [3.8, 3.797, 19.329], [3.72, 9.1, 19.356], [7.256, 4.814, 23.07], [3.756, 4.814, 23.07], [5.471, 7.61, 19.811], [9.006, 5.963, 23.491], [5.506, 8.768, 23.423], [6.783, -0.509, 17.545], [2.005, 3.522, 23.445], [5.508, 2.146, 21.977], [8.744, 0.735, 16.113], [8.932, 6.057, 16.113], [0.282, 7.691, 17.827], [0.257, 4.813, 23.069], [0.371, 5.177, 17.698], [3.755, 3.554, 21.491], [0.258, -0.443, 23.059], [8.861, -0.387, 19.357], [3.756, -0.114, 17.698], [7.222, 7.342, 17.778], [0.256, 3.555, 21.489], [5.507, 3.522, 23.444], [7.258, 3.556, 21.49], [2.032, 7.659, 19.752], [0.257, 1.032, 21.68], [9.01, 8.767, 23.424], [2.006, 5.963, 23.489], [5.482, -0.311, 19.654], [3.757, 6.278, 21.674], [0.256, 6.277, 21.672], [9.007, 7.393, 21.956], [3.82, 7.723, 17.81], [9.069, 2.386, 19.86], [2.009, 2.146, 21.976], [9.008, 0.706, 23.498], [7.257, 6.277, 21.673], [7.259, 1.032, 21.682], [0.229, 2.443, 17.845], [3.85, 5.201, 17.739], [0.296, 3.772, 19.323], [5.51, 0.707, 23.498], [2.008, 8.769, 23.424], [8.838, 4.828, 19.178], [8.99, 7.643, 19.783], [3.752, 8.802, 21.471], [0.279, 5.509, 15.555], [2.593, 8.722, 11.846], [3.67, 5.907, 14.508], [8.392, 0.054, 12.575], [7.927, 9.241, 15.707], [7.456, 5.821, 14.465], [0.263, 3.679, 15.041], [2.069, 6.29, 15.918], [2.902, 1.582, 13.39], [3.758, 2.402, 17.98], [9.63, 7.204, 11.373], [3.688, -0.013, 15.364], [0.453, 6.26, 13.328], [8.74, 2.668, 14.895], [5.592, 7.171, 14.51], [2.056, 4.929, 19.503], [1.321, 2.114, 14.602]]}, "run_times": ["melt and quench of 2 cells with the learned potential PET-MAD, 64 runs (161 atoms): 2,062 to 7,058 s each on 4 vCPUs (AMD EPYC, Intel Xeon).", "r²SCAN relaxation, 128 runs (161 atoms): 92 to 856 s each on 16 vCPUs (AMD EPYC, Intel Xeon).", "HSE06 single point, 4 runs (161 atoms): 427 to 442 s each on 16 vCPUs (AMD EPYC)."]}